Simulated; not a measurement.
{"formula": "Rb3ZrF8", "space_group": "I-42m", "property": "magnetocrystalline anisotropy and orbital moments", "method": {"name": "r²SCAN with spin–orbit coupling, by second variation with a local stand-in for r²SCAN's exchange–correlation kernel in the spins' response", "program": "dft", "known_error": "On 20 ferromagnetic metals in our tests, given their measured structures and orders, it had the measured easy direction for 15 and the anisotropy constant within a factor of two for 10, but another order can reverse its sign."}, "notes": ["These values belong to the calculated collinear order, which may well not be the real one, and another order would have others.", "The finest k-mesh has 1,536 points, with 123 empty bands and a smearing of 0.1 eV.", "An element's sites are numbered as they come in the structure.", "The remaining notes are on the crystal's structure and ground state.", "r²SCAN can give a metal moments that are too large, or that the real one lacks, and can choose the wrong order."], "caution": "The crystal's structure or ground state is in some doubt; see the notes after the results.", "structure": {"cell": {"a": 6.816, "c": 9.235}, "sites": [["Rb", "2a", 0, 0, 0], ["Rb", "4d", 0, 0.5, 0.25], ["Zr", "2b", 0, 0, 0.5], ["F", "8i", 0.1183, 0.1183, 0.303], ["F", "8i", 0.2095, 0.2095, 0.551]], "relaxed_in": "r²SCAN", "starting_structure": "a calculated one from the Alexandria database"}, "values": {"anisotropy_constant_MJ_per_m3": null}, "ground_state": {"method": "r²SCAN", "program": "dft", "energy_above_hull_meV_per_atom": 50, "magnetic_order": "ferromagnetic", "kind_of_order_is_decided_in_this_method": false}, "notes_on_the_results": {"notes": ["None of the figures below is given as a value, since it is an oxide or a halide that comes out as a metal, which is often false and then spoils the anisotropy.", "Spin–orbit coupling is added to the collinear state by second variation. In r²SCAN the spin moments within atomic spheres are F1 0.21, F2 0.05 μB. The net spin moment gives μ₀M = 0.05 T.", "The easy axis comes out as c. Spins at right angles to it, along a, cost 0.0196 meV per magnetic atom more, so K = 0.059 MJ/m³, to within about 0.079 from the k-points and their smearing.", "Orbital moments within atomic spheres, in second variation, with the spins along c and then along a, and positive where parallel to the atom's spin: F1 0.005 and 0.002 μB.", "The remaining notes are on the crystal's structure and ground state.", "The magnetic order is undecided, since the lowest states are too close to rank with confidence.", "The ground state's Fermi level lies about 0.1 eV above a gap of about 0.5 eV, with 1 electron between them for every 12 atoms, and less than 0.1 eV below a gap of about 6.6 eV, with 1 hole between them for every 12 atoms. The crystal's carriers and moments are those of holes in its anions' p bands. A functional without exact exchange spreads such holes too far, and so can a hybrid on the same symmetric structure. A real crystal would probably trap them, on single anions or in bonds between two, and not be a magnetic metal."]}, "run_times": {"this_property": ["r²SCAN single point with force-theorem magnetic anisotropy, 2 runs (12 atoms, 192 k-points, spin-polarised): 84 s and 3.5 min (1,536-point k-mesh for the non-self-consistent bands) on 16 vCPUs (Intel Xeon).", "pymatgen, Ewald sums of magnetic dipoles: 1 s on 4 vCPUs (Intel Xeon).", "Together these used 78 vCPU-minutes."]}}